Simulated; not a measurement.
{"formula": "AgGaCr4S8", "space_group": "F-43m", "property": "magnetocrystalline anisotropy and orbital moments", "method": {"name": "r²SCAN with spin–orbit coupling, in the projected form, by second variation, without the spins' canting", "program": "dft", "known_error": "On insulators with first-row d³ or high-spin d⁵ ions in our tests, it missed the measured anisotropy by up to 0.35 meV per magnetic atom. On eight of those in the DFT code, second variation missed by up to 0.13 meV, which was half of that crystal's measured value, and gave the wrong sign for one with a tiny anisotropy. r²SCAN has no unique form for spins that can tilt. On 60 random magnets with small cells, in the DFT code but with older PAW data and coarser k-meshes, the spin–orbit part in its multicollinear form, which we trust less, differed from the projected form's by a median of 21%, and had the other sign for 6."}, "notes": ["In the calculated order, spins are parallel out to 3.48 Å, and opposed in 2/3 of the Cr–Cr pairs at 3.66 Å. The real crystal's pattern can be another.", "The anisotropy is for 0 K, and includes the dipolar energy. We haven't tested the orbital moments against measurements.", "An element's sites are numbered as they come in the structure.", "The remaining notes are on the crystal's structure and ground state.", "r²SCAN can choose the wrong magnetic order, or give one to a crystal that really has none."], "caution": "Some of these results are doubtful; see the notes after them.", "values": {"anisotropy_constant_MJ_per_m3": -0.046, "anisotropy_energy_meV_per_magnetic_atom": -0.019, "easy_plane_at_right_angles_to": "c", "direction_is_clear_of_the_known_error": false, "orbital_moments_μB": {"spins along c": {"Cr": -0.017}, "spins along a": {"Cr": -0.017}}}, "structure": {"cell": {"a": 10.099}, "sites": [["Ag", "4a", 0, 0, 0], ["Ga", "4c", 0.25, 0.25, 0.25], ["Cr", "16e", 0.6283, 0.6283, 0.6283], ["S", "16e", 0.3829, 0.3829, 0.3829], ["S", "16e", 0.8608, 0.8608, 0.8608]], "relaxed_in": "r²SCAN", "starting_structure": "a calculated one, made by putting other elements into a structure from the Materials Project or the Crystallography Open Database and relaxing it with the learned potential PET-OMat"}, "ground_state": {"method": "r²SCAN", "program": "dft", "energy_above_hull_meV_per_atom": 0, "magnetic_order": "antiferromagnetic"}, "notes_on_the_results": {"notes": ["Spin–orbit coupling is added to the collinear state by second variation. In r²SCAN the spin moments within atomic spheres are Cr ±2.73, S2 ±0.09 μB. Without spin–orbit coupling, and on a rough k-mesh, the gap is about 1.3 eV.", "The spins come out lying in the plane at right angles to c. Along c they cost 0.0186 meV per magnetic atom more, so K = −0.046 MJ/m³. K is less than semilocal functionals usually miss by in an insulator, so which direction is easier isn't settled. The order has less symmetry than the crystal, and this is for the domain whose spins are reversed by the shortest step along [011] and kept by that along [110].", "In meV per magnetic atom, the energy along a less that along c is made of +0.0090 from spin–orbit coupling in second variation and −0.0275 from the dipolar fields between the atoms (without a sample's shape). Half the change in each element's spin–orbit energy is Ag +0.0001, Ga −0.0003, Cr +0.0093, S −0.0001. That splits what two elements cause together equally between them, and would add up to the first part if second order were exact.", "Orbital moments are means over a site's atoms, projected on orthogonalised (Löwdin) atomic orbitals, in second variation, and positive where parallel to the atom's spin.", "The dipolar part is summed over the spin density of the run without spin–orbit coupling. It leaves out each atom's field on itself, taking an atom to be all the points that lie nearest to it. With touching spheres as the atoms, it would be −0.0277 meV per magnetic atom, in place of −0.0275.", "In its projected form, r²SCAN sees the spin density only along the direction that is being tested, so a tilt of the spins away from that direction has no exchange field. Symmetry lets the spins cant when they lie along some of these directions. The projected form leaves out the energy of that canting, which can exceed the whole anisotropy, and reverse its sign. Second variation in the multicollinear form, which includes canting but can also give an ion a false anisotropy, above all one of spin ½, would make the whole energy along a less that along c −0.0204 meV per magnetic atom, in place of −0.0186.", "The finest k-mesh has 256 points, with a smearing of 0.05 eV. The directions are compared by their free energies at that smearing. The PAW data and the cutoff, of 528 eV, are the defaults of the DFT code.", "The remaining notes are on the crystal's structure and ground state.", "In its magnetic order, a distortion strains the crystal by up to 0.2%, which is averaged out in the structure that is given.", "Without a U, the gap in r²SCAN of a compound with moments on an open d shell can be several times too narrow."]}, "run_times": {"this_property": ["r²SCAN single point (28 atoms, 32 k-points, spin-polarised): 21 s on 8 vCPUs (Intel Xeon).", "NumPy and SciPy, dipolar sum over the spin density: 18 s on 8 vCPUs (Intel Xeon).", "r²SCAN single point with force-theorem magnetic anisotropy, continued from the converged state, 3 runs (28 atoms, 32 k-points, spin-polarised): from 65 s to 4.0 min (256-point k-mesh for the non-self-consistent bands) on 8 vCPUs (Intel Xeon), summing to 8.0 min.", "Together these used 69 vCPU-minutes."]}}